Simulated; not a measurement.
{"formula": "MoTe2", "space_group": "P6_3/mmc", "property": "a dopant's or impurity's charge states, levels and formation energy", "of": {"defect": "Cu on Mo's site"}, "series": ["Guests on Mo's site in MoTe2 (P6_3/mmc)", "Cu on Mo's site in different crystals"], "results": {"r²SCAN+rVV10": {"method": {"name": "r²SCAN+rVV10 supercell at one k-point, searched from several starting structures in PBEsol, corrected for its size, and set against HSE06's band edges, with the energies of the states that are stable or nearly so from a larger supercell of 114 atoms at four k-points", "program": "VASP 6.6.1 for the supercells and the alignment of the band edges, and our DFT code for the host's permittivities, gap in HSE06 and competing phases, with our own scripts for the search, the relaxations and the size correction", "known_error": "As it's run here, against 45 measured levels of 3d metals on a site (19 in Si or Ge), this method was 0.21 eV off on average, or 17% of the gap (101% at worst), and mostly too high, where guessing mid-gap is 24% off. Any that it didn't find in the gap (8) count as at its edge. That missed our pass mark, since it often mistook the change from one guest to another. As it's run here, 30 levels of 3d metals were 0.19 eV from measured ones on average, or 22% of their mean depth, and mostly too high. Any that it didn't find in the gap (1) count as at its edge. The tests of the method as it's run here weren't blind: the calculation, and our rules for which values count, were refined after results on those cases had been seen, though nothing was fitted to them. With earlier builds and no larger supercell, a blind test passed our mark on 28 levels of Ti to Cu, nearly all in tetrahedral semiconductors, whose depths were 0.18 eV from measured ones on average (21% of the mean depth), though both in gaps of over 3.5 eV were 0.8 eV too high. Formation energies were checked only for 8 interstitial 3d metals in Si, and were 0.43 eV (16%) from measured ones on average, and mostly too low.", "formation_energies": "They are VASP's, all lowered by 0.01 eV, which is our DFT code's difference from it on single points at a charge of 0, each with its own elements. That is because VASP's PAW files here are lighter."}, "values": {"host_band_gap_in_HSE06_eV": 1.19, "stable_charges": [1, 0, -1, -2], "further_charges_may_be_stable": true, "transition_levels": [{"charges": "+1/0", "above_valence_band_eV": 0.38, "below_conduction_band_eV": 0.81}, {"charges": "0/-1", "above_valence_band_eV": 0.7, "below_conduction_band_eV": 0.49}, {"charges": "-1/-2", "above_valence_band_eV": 0.8, "below_conduction_band_eV": 0.39}], "formation_energy_with_fermi_level_at_valence_band_top_eV": {"+1": 2.2, "0": 2.58, "-1": 3.28, "-2": 4.08, "-3": 5.38, "-4": 6.92}, "formation_energy_with_fermi_level_in_mid_gap_eV": 2.58, "growth_for_these_energies": {"favours_the_defect": "most", "chemical_potentials_from_elements_at_0_K_eV": {"Cu": -0.14, "Mo": -0.92}, "in_equilibrium_with": ["elemental Te", "solid Cu₅Te₄ from our own calculations"]}, "unpaired_electrons": {"+1": null, "0": null, "-1": null, "-2": 1}, "capture_of_a_carrier": {"check_of_the_relaxation_energy": {"method": "r²SCAN+rVV10 in VASP, on its own structures, corrected for each cell's size", "in_the_first_supercell_at_one_k_point_eV": 0.05, "in_114_atoms_with_four_k_points_eV": 0.04}, "charge_before": -1, "captures": "hole", "zero_phonon_line_eV": 0.7, "relaxation_energy_eV": 0.05, "mean_phonon_energy_meV": null, "huang_rhys_factor": null, "classical_barrier_to_nonradiative_capture_eV": null, "emission_peak_if_radiative_eV": 0.65, "emission_width_at_300_K_eV": 0.12}}, "bader_charges": {"method": "Bader's partition of r²SCAN+rVV10's density in our DFT code, on VASP's structures and spins, in units of e. They are usually much smaller than formal charges.", "by_the_cell's_charge": {"+2": {"guest": 0.15, "atom_that_it_replaces": 0.68, "nearest_neighbours": [{"element": "Te", "count": 6, "mean_charge": -0.15, "in_the_perfect_crystal": -0.34}]}, "+1": {"guest": 0.15, "atom_that_it_replaces": 0.68, "nearest_neighbours": [{"element": "Te", "count": 6, "mean_charge": -0.18, "in_the_perfect_crystal": -0.34}]}, "0": {"guest": 0.2, "atom_that_it_replaces": 0.68, "nearest_neighbours": [{"element": "Te", "count": 6, "mean_charge": -0.25, "in_the_perfect_crystal": -0.34}]}, "−1": {"guest": 0.2, "atom_that_it_replaces": 0.68, "nearest_neighbours": [{"element": "Te", "count": 6, "mean_charge": -0.28, "in_the_perfect_crystal": -0.34}]}, "−2": {"guest": 0.11, "atom_that_it_replaces": 0.68, "nearest_neighbours": [{"element": "Mo", "count": 2, "mean_charge": 0.64, "in_the_perfect_crystal": 0.68}, {"element": "Te", "count": 4, "mean_charge": -0.29, "in_the_perfect_crystal": -0.34}]}}}, "second_code": {"method": "Our DFT code repeated the stable states in r²SCAN+rVV10 as single points on VASP's structures and spins, with its own PAW files and its own energies of the elements. It then searched each for a lower electronic state, with the spin free and the atoms held. The structures, the band edges, any change in a larger supercell and any hydrogen-like estimate are taken from the first calculation, so those aren't checked.", "levels_above_valence_band": {"(+1/0)": {"VASP_eV": 0.38, "dft_eV": 0.4}, "(0/−1)": {"VASP_eV": 0.7, "dft_eV": 0.7, "difference_as_percent_of_the_gap": 0.2}, "(−1/−2)": {"VASP_eV": 0.8, "dft_eV": 0.8, "difference_as_percent_of_the_gap": 0.3}}, "formation_energy_from_the_elements_in_mid_gap": {"VASP_eV": 3.37, "dft_eV": 3.36, "difference_as_percent": -0.1}, "search_by_charge": {"+2": "It found no state more than 0.05 eV lower.", "+1": "It found no state more than 0.05 eV lower.", "0": "It found no state more than 0.05 eV lower.", "−1": "It found no state more than 0.05 eV lower.", "−2": "It found no state more than 0.05 eV lower."}}}, "HSE06": {"method": {"name": "HSE06 supercell at one k-point, with the atoms relaxed from where r²SCAN+rVV10 left them after a search in PBEsol, and corrected for its size, with r²SCAN+rVV10's changes of energy in a larger supercell of 114 atoms at four k-points", "program": "Our DFT code, after the semilocal runs in VASP 6.6.1, with our own scripts for the search, the relaxations and the size correction", "known_error": "As it's run here, against 45 measured levels of 3d metals on a site (19 in Si or Ge), this method was 0.18 eV off on average, or 16% of the gap (101% at worst), where guessing mid-gap is 24% off. Any that it didn't find in the gap (7) count as at its edge. That missed our pass mark, since it often mistook the change from one guest to another. As it's run here, 30 levels of 3d metals were 0.18 eV from measured ones on average, or 21% of their mean depth. Any that it didn't find in the gap (5) count as at its edge. The tests of the method as it's run here weren't blind: the calculation, and our rules for which values count, were refined after results on those cases had been seen, though nothing was fitted to them."}, "values": {"host_band_gap_eV": 1.21, "stable_charges": null, "transition_levels": [{"charges": "+1/0", "above_valence_band_eV": null, "below_conduction_band_eV": null}, {"charges": "0/-1", "above_valence_band_eV": null, "below_conduction_band_eV": null}, {"charges": "-1/-2", "above_valence_band_eV": null, "below_conduction_band_eV": null}]}}, "DD-RSH-CAM": {"method": {"name": "DD-RSH-CAM supercell at one k-point, with the atoms relaxed from where r²SCAN+rVV10 left them after a search in PBEsol, and corrected for its size, with r²SCAN+rVV10's changes of energy in a larger supercell of 114 atoms at four k-points", "program": "Our DFT code, after the semilocal runs in VASP 6.6.1, with our own scripts for the search, the relaxations and the size correction", "known_error": "As it's run here, against 42 measured levels of 3d metals on a site (19 in Si or Ge), this method was 0.23 eV off on average, or 19% of the gap (89% at worst), where guessing mid-gap is 24% off. Any that it didn't find in the gap (7) count as at its edge. That missed our pass mark, since it often mistook the change from one guest to another. It gave no value for 3 more. As it's run here, 27 levels of 3d metals were 0.44 eV from measured ones on average, or 51% of their mean depth. We count that as a miss. Any that it didn't find in the gap (7) count as at its edge. It gave no value for 3 more, which may be the harder ones. The tests of the method as it's run here weren't blind: the calculation, and our rules for which values count, were refined after results on those cases had been seen, though nothing was fitted to them."}, "values": {"host_band_gap_eV": 1.14, "stable_charges": null, "transition_levels": [{"charges": "+1/0", "above_valence_band_eV": null, "below_conduction_band_eV": null}, {"charges": "0/-1", "above_valence_band_eV": null, "below_conduction_band_eV": null}, {"charges": "-1/-2", "above_valence_band_eV": null, "below_conduction_band_eV": null}]}}}, "formation_energy_from_the_elements_in_mid_gap": {"about": "The guest comes from its element at 0 K, and any atom that it replaces returns to its own, so no compound limits their chemical potentials. The Fermi level is in the middle of HSE06's gap, and each method has its own lowest charge there. The elements have r²SCAN's structures and magnetic orders in each method, but for weak moments and moves worth under 0.05 eV, and any change that r²SCAN found in a larger supercell is added in each. Unless it's noted otherwise, the r²SCAN and rev-vdW-DF2 values are VASP's, shifted by our DFT code's difference from it on single points in r²SCAN. The HSE06 value comes from the same code and supercells as its levels, with no dispersion forces. The rev-vdW-DF2 value comes from single points in VASP on r²SCAN's structures and spins, at each charge within 0.5 eV of the lowest in r²SCAN. HSE06's and rev-vdW-DF2's formation energies haven't been checked against measurements.", "r²SCAN+rVV10": {"program": "VASP, shifted towards our DFT code", "charge": 0, "energy_eV": 3.36}, "HSE06": {"no_value": "It isn't settled in this method."}, "rev-vdW-DF2": {"program": "VASP, shifted towards our DFT code", "charge": 0, "energy_eV": 3.23}, "agreement": {"on_the_sign": "they agree", "spread_eV": 0.13, "spread_as_percent_of_the_mean_size": 4}}, "explaining_quantities": {"about": "These are for the first supercell, and the charges that came out stable, except those whose energy is only an estimate. Each functional relaxes from the last one's structure, and stops once it's predicted to gain under 8 meV more (16 in r²SCAN, after its first step), so distances may be a few hundredths of an Å off its own minimum, or still the last one's. One k-point can split bonds that should be equal, by as much as 6% for a soft centre in a narrow gap, and so a splitting of that size doesn't show a real distortion. A guest's move off its site may be false too. Orbitals are Kohn–Sham ones at the supercell's one k-point, which misses the band edges, and count from that functional's own valence-band top with no correction for the cell's charge, so they aren't transition levels. The nearest atoms needn't all be bonded.", "host_band_edges_on_r²SCAN+rVV10's_structure_with_the_mean_potentials_aligned": {"r²SCAN+rVV10": {"valence_band_top_eV": 0.0, "conduction_band_bottom_eV": 0.86}, "HSE06": {"valence_band_top_eV": -0.25, "conduction_band_bottom_eV": 0.94}}, "host_static_permittivity_in_r²SCAN_principal_values": [8.9, 20.4, 20.4], "r²SCAN+rVV10": {"moments_and_shares": "within VASP's atomic spheres", "nearest_atoms_of_the_replaced_atom_Å": {"Te": [2.71, 2.71, 2.72, 2.72, 2.72, 2.72]}, "by_charge": {"+2": {"is_settled": false, "nearest_atoms_Å": {"Te": [2.64, 2.64, 2.65, 2.65, 2.65, 2.65]}, "guest_off_its_site_Å": 0.05, "largest_move_of_a_host_atom_Å": 0.26, "the_cell's_moment_μB": 1, "moment_on_the_guest_μB": 0.01, "highest_filled_orbital": {"eV": -0.14, "percent_on_the_guest": 0}, "lowest_empty_orbital": {"eV": 0.1, "percent_on_the_guest": 1}}, "+1": {"is_settled": false, "nearest_atoms_Å": {"Te": [2.63, 2.64, 2.65, 2.65, 2.65, 2.65]}, "guest_off_its_site_Å": 0.04, "largest_move_of_a_host_atom_Å": 0.23, "the_cell's_moment_μB": 2, "moment_on_the_guest_μB": 0.02, "highest_filled_orbital": {"eV": 0.07, "percent_on_the_guest": 2}, "lowest_empty_orbital": {"eV": 0.24, "percent_on_the_guest": 15}}, "0": {"is_settled": false, "no_atom_moved_in_this_functional": true, "nearest_atoms_Å": {"Te": [2.62, 2.63, 2.69, 2.69, 2.7, 2.71]}, "guest_off_its_site_Å": 0.02, "largest_move_of_a_host_atom_Å": 0.2, "the_cell's_moment_μB": 3, "moment_on_the_guest_μB": 0.14, "highest_filled_orbital": {"eV": 0.25, "percent_on_the_guest": 15}, "lowest_empty_orbital": {"eV": 0.54, "percent_on_the_guest": 2}}, "-1": {"is_settled": false, "nearest_atoms_Å": {"Te": [2.6, 2.6, 2.64, 2.64, 2.74, 2.8]}, "guest_off_its_site_Å": 0.09, "largest_move_of_a_host_atom_Å": 0.26, "the_cell's_moment_μB": 2, "moment_on_the_guest_μB": 0.11, "highest_filled_orbital": {"eV": 0.48, "percent_on_the_guest": 2}, "lowest_empty_orbital": {"eV": 0.74, "percent_on_the_guest": 16}}, "-2": {"nearest_atoms_Å": {"Te": [2.51, 2.51, 2.52, 2.53], "Mo": [2.83, 2.88]}, "guest_off_its_site_Å": 1.02, "largest_move_of_a_host_atom_Å": 0.28, "the_cell's_moment_μB": 1, "moment_on_the_guest_μB": 0.0, "highest_filled_orbital": {"eV": 0.57, "percent_on_the_guest": 4}, "lowest_empty_orbital": {"eV": 0.89, "percent_on_the_guest": 13}}}}, "HSE06": {"moments_and_shares": "Hirshfeld's and Voronoi's, in our DFT code", "nearest_atoms_of_the_replaced_atom_Å": {"Te": [2.7, 2.7, 2.71, 2.71, 2.71, 2.71]}, "by_charge": {"+2": {"is_settled": false, "nearest_atoms_Å": {"Te": [2.63, 2.63, 2.64, 2.64, 2.65, 2.65]}, "guest_off_its_site_Å": 0.04, "largest_move_of_a_host_atom_Å": 0.25, "the_cell's_moment_μB": 1, "moment_on_the_guest_μB": 0.01, "highest_filled_orbital": {"eV": -0.15, "percent_on_the_guest": 0}, "lowest_empty_orbital": {"eV": 0.34, "percent_on_the_guest": 1}}, "+1": {"is_settled": false, "nearest_atoms_Å": {"Te": [2.63, 2.63, 2.63, 2.64, 2.64, 2.64]}, "guest_off_its_site_Å": 0.03, "largest_move_of_a_host_atom_Å": 0.25, "the_cell's_moment_μB": 2, "moment_on_the_guest_μB": 0.01, "highest_filled_orbital": {"eV": -0.13, "percent_on_the_guest": 1}, "lowest_empty_orbital": {"eV": 0.55, "percent_on_the_guest": 6}}, "0": {"is_settled": false, "nearest_atoms_Å": {"Te": [2.62, 2.62, 2.68, 2.69, 2.7, 2.7]}, "guest_off_its_site_Å": 0.02, "largest_move_of_a_host_atom_Å": 0.22, "the_cell's_moment_μB": 3, "moment_on_the_guest_μB": 0.14, "highest_filled_orbital": {"eV": 0.21, "percent_on_the_guest": 9}, "lowest_empty_orbital": {"eV": 0.77, "percent_on_the_guest": 2}}, "-1": {"is_settled": false, "nearest_atoms_Å": {"Te": [2.59, 2.59, 2.63, 2.64, 2.74, 2.79]}, "guest_off_its_site_Å": 0.09, "largest_move_of_a_host_atom_Å": 0.25, "the_cell's_moment_μB": 2, "moment_on_the_guest_μB": 0.12, "highest_filled_orbital": {"eV": 0.4, "percent_on_the_guest": 9}, "lowest_empty_orbital": {"eV": 1.1, "percent_on_the_guest": 10}}, "-2": {"is_settled": false, "nearest_atoms_Å": {"Te": [2.5, 2.5, 2.51, 2.52], "Mo": [2.85, 2.91]}, "guest_off_its_site_Å": 1.0, "largest_move_of_a_host_atom_Å": 0.28, "the_cell's_moment_μB": 1, "moment_on_the_guest_μB": -0.01, "highest_filled_orbital": {"eV": 0.66, "percent_on_the_guest": 2}, "lowest_empty_orbital": {"eV": 1.28, "percent_on_the_guest": 8}}, "-3": {"is_settled": false, "nearest_atoms_Å": {"Te": [2.53, 2.53, 2.54, 2.54], "Mo": [2.8, 2.85]}, "guest_off_its_site_Å": 1.06, "largest_move_of_a_host_atom_Å": 0.26, "the_cell's_moment_μB": 2, "moment_on_the_guest_μB": 0.14, "highest_filled_orbital": {"eV": 0.93, "percent_on_the_guest": 8}, "lowest_empty_orbital": {"eV": 1.39, "percent_on_the_guest": 1}}}}, "DD-RSH-CAM": {"moments_and_shares": "Hirshfeld's and Voronoi's, in our DFT code", "nearest_atoms_of_the_replaced_atom_Å": {"Te": [2.7, 2.7, 2.71, 2.71, 2.71, 2.71]}, "by_charge": {"+2": {"is_settled": false, "nearest_atoms_Å": {"Te": [2.65, 2.65, 2.66, 2.66, 2.66, 2.66]}, "guest_off_its_site_Å": 0.04, "largest_move_of_a_host_atom_Å": 0.26, "the_cell's_moment_μB": 1, "moment_on_the_guest_μB": 0.01, "highest_filled_orbital": {"eV": -0.12, "percent_on_the_guest": 0}, "lowest_empty_orbital": {"eV": 0.36, "percent_on_the_guest": 1}}, "+1": {"is_settled": false, "nearest_atoms_Å": {"Te": [2.65, 2.65, 2.65, 2.66, 2.66, 2.66]}, "guest_off_its_site_Å": 0.04, "largest_move_of_a_host_atom_Å": 0.26, "the_cell's_moment_μB": 2, "moment_on_the_guest_μB": 0.01, "highest_filled_orbital": {"eV": -0.12, "percent_on_the_guest": 1}, "lowest_empty_orbital": {"eV": 0.51, "percent_on_the_guest": 9}}, "0": {"is_settled": false, "nearest_atoms_Å": {"Te": [2.63, 2.63, 2.69, 2.7, 2.71, 2.71]}, "guest_off_its_site_Å": 0.03, "largest_move_of_a_host_atom_Å": 0.22, "the_cell's_moment_μB": 3, "moment_on_the_guest_μB": 0.12, "highest_filled_orbital": {"eV": 0.2, "percent_on_the_guest": 7}, "lowest_empty_orbital": {"eV": 0.72, "percent_on_the_guest": 2}}, "-1": {"is_settled": false, "nearest_atoms_Å": {"Te": [2.62, 2.62, 2.66, 2.66, 2.76, 2.8]}, "guest_off_its_site_Å": 0.09, "largest_move_of_a_host_atom_Å": 0.24, "the_cell's_moment_μB": 2, "moment_on_the_guest_μB": 0.1, "highest_filled_orbital": {"eV": 0.36, "percent_on_the_guest": 7}, "lowest_empty_orbital": {"eV": 0.98, "percent_on_the_guest": 8}}, "-2": {"is_settled": false, "nearest_atoms_Å": {"Te": [2.52, 2.52, 2.54, 2.54], "Mo": [2.9, 2.97]}, "guest_off_its_site_Å": 0.95, "largest_move_of_a_host_atom_Å": 0.27, "the_cell's_moment_μB": 1, "moment_on_the_guest_μB": 0.0, "highest_filled_orbital": {"eV": 0.62, "percent_on_the_guest": 3}, "lowest_empty_orbital": {"eV": 1.18, "percent_on_the_guest": 8}}, "-3": {"is_settled": false, "nearest_atoms_Å": {"Te": [2.56, 2.56, 2.57, 2.57], "Mo": [2.87, 2.91]}, "guest_off_its_site_Å": 0.99, "largest_move_of_a_host_atom_Å": 0.25, "the_cell's_moment_μB": 2, "moment_on_the_guest_μB": 0.2, "highest_filled_orbital": {"eV": 0.78, "percent_on_the_guest": 5}, "lowest_empty_orbital": {"eV": 1.35, "percent_on_the_guest": 0}}}}}, "structure": {"host": {"relaxed_in": "r²SCAN+rVV10", "relaxed_by": "our DFT code", "cell": {"a": 3.542, "c": 14.181}, "sites": [["Mo", "2c", "1/3", "2/3", 0.25], ["Te", "4f", "1/3", "2/3", 0.6235]], "starting_structure": "a measured one from the Crystallography Open Database"}, "defect_in_r²SCAN+rVV10": {"supercell_vectors_Å": [[10.627, 0.0, 0.0], [5.313, 9.203, 0.0], [0.0, 0.0, 14.181]], "the_16_nearest_atoms_from_the_guest_by_charge_Å": {"+2, not settled": [["Te", -0.02, 2.07, 1.64], ["Te", -0.02, 2.07, -1.65], ["Te", -1.82, -1.08, 1.6], ["Te", 1.78, -1.08, 1.64], ["Te", 1.78, -1.08, -1.64], ["Te", -1.82, -1.08, -1.6], ["Mo", -1.88, 3.22, 0.0], ["Mo", 1.81, 3.28, 0.0], ["Mo", 3.75, -0.1, 0.0], ["Mo", 1.85, -3.27, 0.0], ["Mo", -3.81, -0.05, 0.0], ["Mo", -1.93, -3.31, 0.0], ["Te", 3.48, 1.99, 1.76], ["Te", 3.47, 1.99, -1.77], ["Te", -3.57, 2.02, 1.78], ["Te", -3.57, 2.02, -1.78]], "+1, not settled": [["Te", -0.02, 2.05, -1.65], ["Te", 1.78, -1.06, 1.63], ["Te", -0.03, 2.07, 1.65], ["Te", -1.82, -1.07, -1.6], ["Te", -1.82, -1.07, 1.6], ["Te", 1.78, -1.07, -1.65], ["Mo", 1.78, 3.26, -0.01], ["Mo", -1.86, 3.23, 0.0], ["Mo", 3.74, -0.1, 0.0], ["Mo", 1.86, -3.25, -0.01], ["Mo", -3.79, -0.04, 0.0], ["Mo", -1.89, -3.29, 0.0], ["Te", 3.5, 2.01, 1.74], ["Te", 3.5, 2.01, -1.75], ["Te", -3.55, 2.02, -1.79], ["Te", -3.55, 2.02, 1.79]], "0, not settled": [["Te", -1.79, -1.04, 1.61], ["Te", -1.79, -1.05, -1.61], ["Te", 1.79, -1.08, 1.68], ["Te", 1.8, -1.08, -1.69], ["Te", -0.03, 2.09, -1.7], ["Te", -0.03, 2.1, 1.71], ["Mo", 1.77, 3.24, 0.0], ["Mo", -1.84, 3.22, 0.0], ["Mo", 3.71, -0.1, 0.0], ["Mo", 1.86, -3.23, 0.0], ["Mo", -3.75, -0.01, 0.0], ["Mo", -1.86, -3.26, 0.0], ["Te", 3.5, 2.02, -1.73], ["Te", 3.5, 2.02, 1.74], ["Te", -3.54, 2.04, 1.79], ["Te", -3.54, 2.04, -1.79]], "-1, not settled": [["Te", -1.82, -0.94, 1.61], ["Te", -1.81, -0.93, -1.62], ["Te", 1.78, -0.95, -1.7], ["Te", 1.79, -0.96, 1.69], ["Te", -0.03, 2.17, 1.67], ["Te", -0.04, 2.2, -1.73], ["Mo", 1.84, -3.1, -0.01], ["Mo", -1.91, -3.16, -0.01], ["Mo", 3.73, -0.05, -0.01], ["Mo", -1.82, 3.33, -0.02], ["Mo", 1.72, 3.39, -0.02], ["Mo", -3.81, 0.05, -0.01], ["Te", 3.45, 2.1, 1.7], ["Te", -0.01, -4.02, 1.77], ["Te", 3.46, 2.1, -1.73], ["Te", -0.01, -4.02, -1.8]], "-2": [["Te", -1.85, 0.05, -1.69], ["Te", -1.85, 0.06, 1.69], ["Te", 1.82, -0.04, 1.75], ["Te", 1.83, -0.05, -1.74], ["Mo", 1.84, -2.14, 0.01], ["Mo", -1.94, -2.13, 0.01], ["Te", -0.05, -3.07, -1.76], ["Te", -0.05, -3.07, 1.78], ["Te", -0.1, 3.1, -1.75], ["Te", -0.1, 3.11, 1.79], ["Mo", 3.73, 0.9, 0.01], ["Mo", -3.81, 1.0, 0.01], ["Mo", 1.61, 4.28, 0.01], ["Mo", -1.84, 4.2, 0.01], ["Te", 3.4, 3.04, -1.7], ["Te", 3.4, 3.04, 1.72]]}}}, "notes": {"on all the methods": ["Charges from +3 to −4 were calculated, in a supercell of 54 atoms whose images lie 10.6 Å apart. There, at one mean-value k-point, away from Γ, VASP relaxed 129 defect structures with PBEsol, and then, with r²SCAN+rVV10, the best at each charge that the defect held. A relaxation stops, often at its first step in the second functional, once it is predicted to gain under 4 meV more in the first or 8 meV in the second (16 after its first step), and that gain is counted. One that runs out of steps may have up to 50 meV left. The size correction (after Kumagai and Oba) uses a static permittivity of 9 to 20 by axis. That correction takes the crystal as uniform, and served for the search's comparisons of sites, structures and spins in PBEsol and r²SCAN+rVV10, and for relaxation energies. For the formation energies and levels it was then replaced, in each functional and supercell, by a like correction for a Gaussian charge in a stack of dielectric slabs, one for each layer, with 0.5 Å of vacuum between them and the same overall permittivities. That includes a dipole across the nearest gap between layers, whose size was matched to the far atoms' potentials. None of the tests against measurements used the slabs. Of the structures in PBEsol, 80 began from random distortions, at charges of +3, +2, +1, 0, −1, −2, −3 and −4. Where PBEsol left other forms near the best there, the lowest few were relaxed in r²SCAN+rVV10 too. Last, six in PBEsol began from the best structure of a nearby charge. That stage found no clearly lower state that is counted. Since the first supercell's size can decide between close structures, 14 more of them, at charges of +3, +2, +1, 0, −1 and −2, were relaxed in r²SCAN+rVV10 in a larger one too. No clearly lower state came of that.", "At a charge of +3 the larger supercell changed the energy by far more than is usual, so the two cells may have relaxed to different structures, and the energies and levels there are less sure.", "Only the nearest neighbours are listed, so longer bonds may be left out.", "Every value leaves out spin–orbit coupling, which in r²SCAN+rVV10 hardly changes the host's gap.", "The host was relaxed with its symmetry kept. On a coarser k-mesh that both codes took, VASP's gap with the supercell's PAW files differs from our DFT code's in HSE06 by −0.004 eV (−0.3%), and in DD-RSH-CAM by +0.008 eV (+0.7%).", "DD-RSH-CAM's share of exact exchange comes from the electronic permittivity in r²SCAN, and wasn't made self-consistent. Fitted to the screening in the random-phase approximation on r²SCAN's bands, its inverse range is 1.32 Å⁻¹.", "The search can still miss a lower structure. In 91 settled defects of a random sample, twelve further random starting structures at each charge that they held lowered the least energy at some Fermi level by over 0.1 eV in 11, in r²SCAN's first supercell. The median of those falls was 0.4 eV (17% of the gap), and the largest 1.9 eV. Counting unstable charges too, 27 of 424 states fell by over 0.1 eV. This record's values include no such further random structures.", "To scale any error here, 0.1 eV is 8.4% of this crystal's gap in HSE06. The tests and other runs of ours that the methods' notes cite mostly used earlier builds of the programs."], "on r²SCAN+rVV10": ["Aligned by the mean electrostatic potential, HSE06's valence-band top lies 0.25 eV below r²SCAN+rVV10's, and its conduction-band bottom 0.08 eV above r²SCAN+rVV10's, whose gap is 0.86 eV with the supercell's settings. Unless it is said below, a deep level stays put while those edges move, so its depth changes by that edge's shift.", "With r²SCAN+rVV10, VASP also relaxed the states that are stable or nearly so in a larger supercell, of 114 atoms whose images lie 15.4 Å apart, and corrected them likewise. That changed their energies by +0.84 eV at +3, +0.45 eV at +2, +0.37 eV at +1, +0.28 eV at 0, +0.20 eV at −1, +0.05 eV at −2 and −0.11 eV at −3. In that cell they and the perfect crystal were last relaxed with four k-points in place of one, which by itself changed their energies by up to 0.05 eV, except that a state with a trapped or a widely spread carrier kept one, and takes that change from a state without it. The results include those changes, while the structures and the relaxation that follows a capture are the first cell's. Any other charge takes the change of the nearest one that was repeated. Counting from the valence-band top, the first cell alone gave (+3/+2) at 0.04 eV; (+2/+1) at 0.32 eV; (+1/0) at 0.47 eV; (0/−1) at 0.78 eV; (−1/−2) at 0.95 eV. Not all of that is settled. A still larger cell might move (−1/−2) and the formation energy by up to as much again, either way.", "At a charge of −2, with one unpaired electron and 72% of the atoms' spin on four Mo, it has 4 Te at 2.52 Å and 2 Mo at 2.83 to 2.88 Å, where Mo had 6 Te at 2.72 Å (of which 2 Te are now 3.56 to 3.59 Å away), and lies 1.0 Å off the site. At a charge of −1, with two unpaired electrons and 75% of the atoms' spin on six Mo, it has 6 Te at 2.60 to 2.80 Å, where Mo had 6 Te at 2.72 Å. At a charge of 0, with three unpaired electrons and 57% of the atoms' spin on four Mo, it has 6 Te at 2.62 to 2.71 Å, where Mo had 6 Te at 2.72 Å. At a charge of +1, with two unpaired electrons and 74% of the atoms' spin on four Mo, it has 6 Te at 2.65 Å, where Mo had 6 Te at 2.72 Å. At a charge of +2, with one unpaired electron and 55% of the atoms' spin on two Mo, it has 6 Te at 2.65 Å, where Mo had 6 Te at 2.72 Å.", "At a charge of −1 the defect can capture a hole from the valence-band top, which frees 0.70 eV. The atoms then move, by 2.0 amu^½ Å in mass-weighted distance, and give 0.05 eV to phonons, so the emission peaks at 0.65 eV. They relax too little within the cell for the phonons' energy to be told from noise, but by a classical estimate the band is 0.12 eV wide at half its height at 300 K. As it came, that energy is 16 meV, for a Huang–Rhys factor of 3.0, which is only for information. The two states' parabolas cross 2.3 eV up, which is the classical barrier to capture without light. Any error in HSE06's gap passes into these energies. This isn't the light of a transition within Cu's own d or f shells, which wasn't calculated. With so little relaxation the barrier can't be told from noise either. In our tests of an earlier version of this method in GaN, emission peaks were 0.15 to 0.9 eV too low, or 4 to 26% of its gap.", "Each layer's mean position in its plane was held, since in a supercell one defect can make whole layers slide, as it couldn't in a large crystal. Where Cu has a partly filled d or f shell, its levels are less sure, since r²SCAN misplaces such a shell. The spin isn't settled, since in the first supercell, with no unpaired electrons the charge of +1 lies only about 0.05 eV higher than with two; and with one unpaired electron the charge of 0 lies only about 0.04 eV higher than with three; and with four unpaired electrons the charge of −1 lies only about 0.05 eV higher than with two.", "At a charge of +2 the last hole lies on the host, is repelled by the defect, and is bound by less than the valence-band top moves from r²SCAN to HSE06, so that charge isn't counted. Whether a charge more positive than +1 is stable isn't known, since that turns on an energy that this method can't give.", "These numbers aren't settled, and are only for information. With the Fermi level at the valence-band top, the formation energy came out at 2.31 eV at a charge of +3 and 1.97 eV at +2. Counted from the valence-band top, the runs put the level (+2/+1) at 0.23 eV.", "At a charge of −3 and −4, where it isn't stable, the last carriers may be the band's own, which only so small a cell holds near the defect. The charge −1 is stable by only 0.05 eV, which is within this method's error, so it may not be stable at all.", "The chemical potentials rest on energies at 0 K in r²SCAN+rVV10, by our DFT code, of the elements, the host and any competing phases, each relaxed within its symmetry and searched for lower magnetic states in small cells. Those phases were picked from lists of known and predicted crystals by earlier calculations and learned potentials' estimates, so one may have been missed. Unmeasured cells that seem to be only the host with a little of the guest weren't counted.", "The potentials depend on a compound of which our lists have no measured structure. If it isn't really so stable, the defect would usually cost less."], "on HSE06": ["Our DFT code then relaxed the perfect cell and 14 of the defect's structures in HSE06, on the same lattice but without dispersion forces. The perfect cell's atoms moved by up to 0.02 Å, which gained 0.14 eV, and the defect's structures were given the same moves beforehand. The valence-band top and the gap of 1.21 eV are HSE06's by our DFT code for the crystal's own cell, whose atoms were relaxed likewise, but on a k-mesh and with its symmetry kept. That widened the gap by 0.02 eV.", "A charge of +2 isn't counted, since in r²SCAN the last carrier at +2 lies on the host, and is repelled by the defect.", "A charge of −3 isn't counted, since its last carriers are probably the band's own, which only so small a cell holds near the defect.", "A carrier is widely spread in the hybrid. Such an electron's level is less sure, and for interstitial 3d metals in Si has come out too shallow. The levels beside a charge of −3 aren't settled.", "At each structure's end our DFT code searched for a lower electronic state, with the net spin free. The atoms were held in that search, so it can miss a state that is lower only once they have moved. At a charge of +3 it found a state 0.03 eV lower, with a net moment of 0.0 μB, which isn't counted, since the host's atoms take moments in it. At a charge of −1 it found a state 0.03 eV lower, with a net moment of 0.0 μB, which isn't counted, since the host's atoms take moments in it.", "With r²SCAN+rVV10, VASP also relaxed the states that are stable or nearly so in a larger supercell, of 114 atoms whose images lie 15.4 Å apart, and corrected them likewise. That changed their energies by +0.84 eV at +3, +0.45 eV at +2, +0.37 eV at +1, +0.28 eV at 0, +0.20 eV at −1, +0.05 eV at −2 and −0.11 eV at −3. In that cell they and the perfect crystal were last relaxed with four k-points in place of one, which by itself changed their energies by up to 0.05 eV, except that a state with a trapped or a widely spread carrier kept one, and takes that change from a state without it. HSE06 wasn't run in that cell, and its energies at those charges are given the same changes. A still larger cell might move a level by up to as much again, either way. Any other charge takes the change of the nearest one that was repeated.", "As the Fermi level rises through the gap, the defect's charge seems to go from +2 to +1, then 0, then −1, then −2, then −3. (+2/+1) isn't settled, and came out 0.06 eV above the valence-band top and 1.14 eV below the conduction-band bottom. (+1/0) isn't settled, and came out 0.30 eV above the valence-band top and 0.91 eV below the conduction-band bottom. (0/−1) isn't settled, and came out 0.47 eV above the valence-band top and 0.74 eV below the conduction-band bottom. (−1/−2) isn't settled, and came out 0.75 eV above the valence-band top and 0.46 eV below the conduction-band bottom. (−2/−3) isn't settled, and came out 1.15 eV above the valence-band top and 0.06 eV below the conduction-band bottom.", "Counting from the valence-band top, the study from r²SCAN+rVV10's energies, in HSE06's gap of 1.19 eV on r²SCAN's structure, has (+2/+1) at 0.23 eV; (+1/0) at 0.38 eV; (0/−1) at 0.70 eV; (−1/−2) at 0.80 eV. Not all of that study's levels are settled.", "At a charge of −3, with two unpaired electrons and 63% of the atoms' spin on five Mo, it has 4 Te at 2.54 Å and 2 Mo at 2.80 to 2.85 Å, where Mo had 6 Te at 2.71 Å (of which 2 Te are now 3.57 to 3.62 Å away), and lies 1.1 Å off the site. At a charge of −2, with one unpaired electron and 84% of the atoms' spin on six Mo, it has 4 Te at 2.51 Å and 2 Mo at 2.85 to 2.91 Å, where Mo had 6 Te at 2.71 Å (of which 2 Te are now 3.55 to 3.58 Å away), and lies 1.0 Å off the site. At a charge of −1, with two unpaired electrons and 73% of the atoms' spin on six Mo, it has 6 Te at 2.59 to 2.79 Å, where Mo had 6 Te at 2.71 Å. At a charge of 0, with three unpaired electrons and 66% of the atoms' spin on six Mo, it has 6 Te at 2.62 to 2.70 Å, where Mo had 6 Te at 2.71 Å. At a charge of +1, with two unpaired electrons and 77% of the atoms' spin on six Mo, it has 6 Te at 2.64 Å, where Mo had 6 Te at 2.71 Å.", "The defect's own relaxation in HSE06 gained 0.02 eV at +3, 0.01 eV at +2, 0.02 eV at +1, 0.03 eV at 0, 0.04 eV at −1, 0.03 eV at −2, 0.03 eV at −3 and 0.18 eV at −4. At a charge of −3 a carrier has a wide orbital, which in so small a cell gains up to 0.09 eV too much by exchange with itself, so it may be bound that much less.", "The following capture's numbers are only for information, and aren't settled, since its level isn't. At a charge of 0 the defect can capture an electron from the conduction-band bottom, which frees 0.74 eV. The atoms then move, by 1.9 amu^½ Å in mass-weighted distance, and give 0.07 eV to phonons, so the emission peaks at 0.66 eV. They relax too little within the cell for the phonons' energy to be told from noise, but by a classical estimate the band is 0.14 eV wide at half its height at 300 K. As it came, that energy is 19 meV, for a Huang–Rhys factor of 3.8, which is only for information. The two states' parabolas cross 1.5 eV up, which is the classical barrier to capture without light. Any error in HSE06's gap passes into these energies.", "Each layer's mean position in its plane was held, since in a supercell one defect can make whole layers slide, as it couldn't in a large crystal. Where Cu has a partly filled d or f shell, its levels are less sure, since its starting structures and spins come from semilocal functionals, and a hybrid too can misplace such a shell. That near the valence-band top, and at so high a charge, (+2/+1) may not lie in the gap at all, given the error of the correction for the cell's size. That near the conduction-band bottom, and at so high a charge, (−2/−3) may not lie in the gap at all, given the error of the correction for the cell's size."], "on DD-RSH-CAM": ["Our DFT code then relaxed the perfect cell and 14 of the defect's structures in DD-RSH-CAM, on the same lattice but without dispersion forces. The perfect cell's atoms moved by up to 0.02 Å, which gained 0.09 eV, and the defect's structures were given the same moves beforehand. The valence-band top and the gap of 1.14 eV are DD-RSH-CAM's by our DFT code for the crystal's own cell, whose atoms were relaxed likewise, but on a k-mesh and with its symmetry kept. That widened the gap by 0.01 eV. DD-RSH-CAM's share of exact exchange falls from 100% at short range to 6% at long range, which is the inverse of the crystal's electronic permittivity, and is half way between at 0.4 Å. Where a band edge is made of d levels whose shell isn't full, DD-RSH-CAM's gap can be far too wide: by 1 to 3 eV in the monoxides from MnO to NiO (Liu et al., 2020, J. Phys.: Condens. Matter 32, 015502). In our tests it is 0.7 eV too wide in TiO₂, whose shell is empty, and in LiCoO₂, whose cobalt has no moment, it is 6.5 eV where HSE06 gives 4.2.", "A charge of −3 isn't counted, since its last carriers may belong to the host, and stay near the defect only in so small a cell. But it may be a real state of the defect.", "A charge of +2 isn't counted, since in r²SCAN the last carrier at +2 lies on the host, and is repelled by the defect.", "At each structure's end our DFT code searched for a lower electronic state, with the net spin free. The atoms were held in that search, so it can miss a state that is lower only once they have moved. At a charge of +3 it found a state 0.04 eV lower, with a net moment of 2.0 μB, which isn't counted, since a carrier is in a band or a wide orbital there, which gains too much by exchange with itself in so small a cell. At a charge of −4 it found a state 0.09 eV lower, with a net moment of 1.0 μB, which isn't counted, since the host's atoms take moments in it.", "With r²SCAN+rVV10, VASP also relaxed the states that are stable or nearly so in a larger supercell, of 114 atoms whose images lie 15.4 Å apart, and corrected them likewise. That changed their energies by +0.84 eV at +3, +0.45 eV at +2, +0.37 eV at +1, +0.28 eV at 0, +0.20 eV at −1, +0.05 eV at −2 and −0.11 eV at −3. In that cell they and the perfect crystal were last relaxed with four k-points in place of one, which by itself changed their energies by up to 0.05 eV, except that a state with a trapped or a widely spread carrier kept one, and takes that change from a state without it. DD-RSH-CAM wasn't run in that cell, and its energies at those charges are given the same changes. A still larger cell might move a level by up to as much again, either way. Any other charge takes the change of the nearest one that was repeated.", "As the Fermi level rises through the gap, the defect's charge seems to go from +2 to +1, then 0, then −1, then −2, then −3. (+2/+1) isn't settled, and came out 0.04 eV above the valence-band top and 1.10 eV below the conduction-band bottom. (+1/0) isn't settled, and came out 0.26 eV above the valence-band top and 0.88 eV below the conduction-band bottom. (0/−1) isn't settled, and came out 0.45 eV above the valence-band top and 0.69 eV below the conduction-band bottom. (−1/−2) isn't settled, and came out 0.74 eV above the valence-band top and 0.40 eV below the conduction-band bottom. (−2/−3) isn't settled, and came out 1.03 eV above the valence-band top and 0.11 eV below the conduction-band bottom.", "Counting from the valence-band top, the study from r²SCAN+rVV10's energies, in HSE06's gap of 1.2 eV, has (+2/+1) at 0.23 eV; (+1/0) at 0.38 eV; (0/−1) at 0.70 eV; (−1/−2) at 0.80 eV. That puts (+2/+1) 0.95 eV, (+1/0) 0.81 eV, (0/−1) 0.49 eV and (−1/−2) 0.39 eV below HSE06's conduction-band bottom. Not all of that study's levels are settled.", "At a charge of −3, with two unpaired electrons and 70% of the atoms' spin on six Mo, it has 4 Te at 2.56 Å and 2 Mo at 2.87 to 2.91 Å, where Mo had 6 Te at 2.71 Å (of which 2 Te are now 3.53 Å away), and lies 1.0 Å off the site. At a charge of −2, with one unpaired electron and 84% of the atoms' spin on six Mo, it has 4 Te at 2.53 Å and 2 Mo at 2.90 to 2.97 Å, where Mo had 6 Te at 2.71 Å (of which 2 Te are now 3.52 Å away), and lies 0.9 Å off the site. At a charge of −1, with two unpaired electrons and 74% of the atoms' spin on six Mo, it has 6 Te at 2.62 to 2.80 Å, where Mo had 6 Te at 2.71 Å. At a charge of 0, with three unpaired electrons and 73% of the atoms' spin on seven Mo, it has 6 Te at 2.63 to 2.71 Å, where Mo had 6 Te at 2.71 Å. At a charge of +1, with two unpaired electrons and 84% of the atoms' spin on seven Mo, it has 6 Te at 2.65 Å, where Mo had 6 Te at 2.71 Å.", "The defect's own relaxation in DD-RSH-CAM gained 0.04 eV at +3, 0.03 eV at +2, 0.05 eV at +1, 0.05 eV at 0, 0.06 eV at −1, 0.07 eV at −2, 0.07 eV at −3 and 0.19 eV at −4.", "The following capture's numbers are only for information, and aren't settled, since its level isn't. At a charge of 0 the defect can capture an electron from the conduction-band bottom, which frees 0.69 eV. The atoms then move, by 2.1 amu^½ Å in mass-weighted distance, and give 0.07 eV to phonons, so the emission peaks at 0.62 eV. They relax too little within the cell for the phonons' energy to be told from noise, but by a classical estimate the band is 0.14 eV wide at half its height at 300 K. As it came, that energy is 19 meV, for a Huang–Rhys factor of 3.7, which is only for information. The two states' parabolas cross 1.3 eV up, which is the classical barrier to capture without light. Any error in DD-RSH-CAM's gap passes into these energies.", "Each layer's mean position in its plane was held, since in a supercell one defect can make whole layers slide, as it couldn't in a large crystal. Where Cu has a partly filled d or f shell, its levels are less sure, since its starting structures and spins come from semilocal functionals, and a hybrid too can misplace such a shell. That near the valence-band top, and at so high a charge, (+2/+1) may not lie in the gap at all, given the error of the correction for the cell's size. That near the conduction-band bottom, and at so high a charge, (−2/−3) may not lie in the gap at all, given the error of the correction for the cell's size."]}, "run_times": ["HSE06 single point, with a search for lower states, in our DFT code, 2 runs (54 atoms): 1,661 to 1,673 s each on 8 vCPUs (AMD EPYC, Intel Xeon).", "HSE06 relaxation, with a search for lower states, in our DFT code, 16 runs (54 atoms): 479 to 15,772 s each on 8 vCPUs (AMD EPYC, Intel Xeon).", "HSE06 band edges of the host in our DFT code, 2 runs (6 atoms): 15 to 16 s each on 16 vCPUs (AMD EPYC, Intel Xeon).", "HSE06 relaxation of the host's own cell in our DFT code (6 atoms): 12 s on 8 vCPUs (AMD EPYC).", "DD-RSH-CAM single point, with a search for lower states, in our DFT code, 2 runs (54 atoms): 1,294 to 1,912 s each on 8 vCPUs (AMD EPYC, Intel Xeon).", "DD-RSH-CAM relaxation, with a search for lower states, in our DFT code, 15 runs (54 atoms): 1,192 to 15,830 s each on 8 vCPUs (AMD EPYC, Intel Xeon).", "DD-RSH-CAM band edges of the host in our DFT code, 2 runs (6 atoms): 11 to 21 s each on 16 vCPUs (AMD EPYC).", "DD-RSH-CAM relaxation of the host's own cell in our DFT code (6 atoms): 12 s on 8 vCPUs (AMD EPYC).", "HSE06 single point of a reference in our DFT code, 2 runs (1 atoms): 14 to 25 s each on 8 vCPUs (AMD EPYC).", "r²SCAN+rVV10 single point, with a search for lower states, in our DFT code, 6 runs (54 atoms): 198 to 895 s each on 8 vCPUs (AMD EPYC, Intel Xeon).", "r²SCAN+rVV10 single point of a reference in our DFT code, 2 runs (1 atoms): 3 to 4 s each on 8 vCPUs (AMD EPYC)."]}